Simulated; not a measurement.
{"formula": "RbBiGeS4", "space_group": "P2_1/c", "property": "relaxed structure and ground state", "method": {"name": "PBE", "program": "dft", "in_general": "The crystal is relaxed with density functional theory in a plane-wave PAW code, using PBE, a GGA functional, with spin. DFT starts from a learned potential's guess (PET-MAD or PET-OMat) where that lies near the starting structure, and from the starting structure too where the guess goes far. A few collinear magnetic orders are tried wherever a moment survives, and the relaxation keeps the starting symmetry unless such an order lowers it. All this is at 0 K, for perfectly ordered crystals, without zero-point energy, spin–orbit coupling, a Hubbard U or long-range dispersion forces.", "caveats": ["Spin–orbit coupling, which is left out, may narrow this gap. In our tests on 266 insulators with bismuth, pooled over methods from PBE and r²SCAN to hybrids and G₀W₀, it took 0.45 eV off the gap in the median, and up to 1.7."]}, "values": {"volume_Å3_per_atom": 29.23, "density_g_per_cm3": 4.02, "formation_energy_eV_per_atom": -0.65, "band_gap_eV": 1.96, "least_direct_gap_eV": 2.03, "magnetic_order": "none"}, "structure": {"cell": {"a": 6.738, "b": 6.961, "c": 18.304, "beta": 107.55}, "sites": [["Rb", "4e", 0.2189, 0.2441, 0.4659], ["Bi", "4e", 0.2627, 0.1892, 0.2221], ["Ge", "4e", 0.2891, 0.7325, 0.8392], ["S", "4e", 0.0782, 0.7385, 0.4116], ["S", "4e", 0.0878, 0.6696, 0.7182], ["S", "4e", 0.4905, 0.5121, 0.1358], ["S", "4e", 0.5074, 0.0074, 0.1487]], "relaxed_in": "PBE", "starting_structure": "a measured one from the Crystallography Open Database", "before_relaxation": {"space_group": "P2_1/c", "cell": {"a": 6.586, "b": 6.856, "c": 17.981, "beta": 109.07}, "sites": [["Rb", "4e", 0.2097, 0.2431, 0.4646], ["Bi", "4e", 0.2653, 0.1829, 0.2193], ["Ge", "4e", 0.2988, 0.7263, 0.8437], ["S", "4e", 0.087, 0.7398, 0.4152], ["S", "4e", 0.0954, 0.6712, 0.719], ["S", "4e", 0.4796, 0.521, 0.1309], ["S", "4e", 0.4964, 0.0103, 0.1426]]}}, "measured": ["Measured at 153 K: a = 6.586 Å, b = 6.856 Å, c = 17.981 Å and β = 109.07° (Yao et al., Inorganic Chemistry, 2002; COD 4319064). The relaxed volume is 6.7% larger. In the measured cell, the relaxed fractional coordinates put every atom within 0.12 Å of its measured place."], "notes_on_the_results": {"notes": ["Relaxed RbBiGeS₄: space group P2_1/c, 28 atoms in the primitive cell, 29.23 Å³ per atom, 4.02 g/cm³", "Neighbours: Rb has 8 S at 3.43 to 3.75 Å. Bi has 7 S at 2.73 to 3.37 Å. Ge has 4 S at 2.21 to 2.26 Å [GeS₄ tetrahedron, angles 103 to 117°]. S1 has 1 Ge at 2.23 Å, 1 Bi at 2.83 Å (Ge–S–Bi 90°) and 3 Rb (1 at 3.43, 1 at 3.63 and 1 at 3.70 Å). S2 has 1 Ge at 2.26 Å, 2 Bi at 2.75 and 3.05 Å and 1 Rb at 3.43 Å. S3 and S4 have 1 Ge at 2.21 to 2.24 Å, 2 Bi (1 at 2.73 to 2.90 and 1 at 3.27 to 3.37 Å) and 2 Rb at 3.48 to 3.75 Å. The shortest Bi–Ge distance is 3.57 Å.", "Formation energy: −0.650 eV per atom, from bcc Rb (space group Im-3m), rhombohedral Bi (space group R-3m), Ge (space group Fd-3m) and orthorhombic S₈ (space group Fddd).", "Magnetism: no moments survive from a start with parallel spins.", "Band gap (PBE): 1.96 eV, indirect, from a point near k = (0.26, 0.17, −0.5) to the zone-boundary point k = (0.5, 0, 0). At their nearest, the two edges' k-points lie 0.29 Å⁻¹ apart. The least direct gap is 2.03 eV, at the zone-boundary point k = (0.5, 0, 0). Spin–orbit coupling, which is left out, may narrow this gap. In our tests on 266 insulators with bismuth, pooled over methods from PBE and r²SCAN to hybrids and G₀W₀, it took 0.45 eV off the gap in the median, and up to 1.7. Here k is in the reciprocal axes of the conventional cell."]}, "run_times": {"this_calculation": ["PBE single point (28 atoms, 12 k-points, spin-polarised): 27 s on 4 vCPUs (AMD EPYC).", "PBE single point (28 atoms, 60 k-points): 25 s on 16 vCPUs (AMD EPYC).", "PBE relaxation (28 atoms, 12 k-points, 10 steps): 19 s on 16 vCPUs (Intel Xeon).", "PBE single point with band energies, 3 runs (28 atoms, 12 k-points): from 14 s (bands at 15 k-points) to 49 s (bands at 57 k-points) on 16 vCPUs, summing to 81 s.", "Together these used 35 vCPU-minutes."]}}